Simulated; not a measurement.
{"formula": "Fr2LiBiBr6", "space_group": "Fm-3m", "property": "effective masses", "method": {"name": "r²SCAN+rVV10 without spin–orbit coupling or phonons, as the bare bands' conductivity masses, averaged over each edge's carriers at 300 K", "program": "The DFT code and BoltzTraP2 26.3.1", "known_error": "Without spin–orbit coupling, masses in compounds of Tl, Pb, Bi, Po or At can be far off, and in our tests on two lead chalcogenides were about four times the measured ones or more."}, "notes": ["The distance to the next band is the least at one k-point, among the states within 0.1 eV of the edge.", "Spin–orbit coupling on its heavy atoms can change the masses markedly.", "The remaining notes are on the crystal's structure and ground state.", "Nearly all the compounds of Fr from which the hull is built are copies of like elements' compounds, so a missing competing phase is likelier than usual.", "Without spin–orbit coupling, the gap in r²SCAN+rVV10 of a compound of Pb, Bi or Po can be far wider than the real one, as it is in PbTe and Bi₂Te₃.", "With spin–orbit coupling a gap in r²SCAN+rVV10 is usually too narrow, so it needn't be nearer the real one than the gap without."], "caution": "Some of these results are doubtful; see the notes after them.", "values": {"electron_mass_mₑ": 0.53, "electron_density_of_states_mass_mₑ": 1.5, "effective_density_of_conduction_states_at_300_K_per_cm3": 4.7e+19, "conduction_bottom_at": "L", "distance_to_the_next_conduction_band_eV": 0.79, "hole_mass_mₑ": 1.5, "hole_density_of_states_mass_mₑ": 6.8, "effective_density_of_valence_states_at_300_K_per_cm3": 4.5e+20, "valence_top_at": "X", "distance_to_the_next_valence_band_eV": 0.15}, "structure": {"cell": {"a": 11.126}, "sites": [["Fr", "8c", 0.25, 0.25, 0.25], ["Li", "4a", 0, 0, 0], ["Bi", "4b", 0.5, 0.5, 0.5], ["Br", "24e", 0.2444, 0, 0]], "relaxed_in": "r²SCAN+rVV10", "starting_structure": "a guess, made by putting other elements into another crystal's structure, with its cell estimated from like compounds, by learned potentials and a fit to DFT's volumes"}, "ground_state": {"method": "r²SCAN+rVV10", "program": "dft", "energy_above_hull_meV_per_atom": 0, "magnetic_order": "none"}, "notes_on_the_results": {"notes": ["With spin–orbit coupling the conduction bottom is at Γ, so the electrons' masses may differ from these."]}, "run_times": {"this_property": ["r²SCAN+rVV10 single point with band energies, 2 runs (10 atoms, 3×3×3 k-mesh): 23 s (bands at 1 k-point) and 30 s (bands at 16 k-points) on 4 vCPUs (Intel Xeon).", "r²SCAN+rVV10 single point with band energies, 4 runs (10 atoms, 3×3×3 k-mesh): from 31 s (bands at 96 k-points) to 62 s (bands at 320 k-points) on 16 vCPUs (Intel Xeon), summing to 3.0 min.", "BoltzTraP2, band interpolation and Boltzmann transport (10 atoms, 7 bands, 314 irreducible k-points): 6 s on 4 vCPUs (AMD EPYC).", "Together these used 51 vCPU-minutes."]}}